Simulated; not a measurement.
{"material": "CoAl(110) on TiB(210) (FeB structure)", "family": "metal films on borides", "design": {"metal": "CoAl(110)", "substrate": "TiB(210)"}, "interface": "CoAl(110) on TiB(210) (FeB structure)", "metal_structure": "caesium chloride", "model": "A clean film on a clean face, at 0 K. It is strained to a common cell with at least six of its atoms to a layer, and never to a smaller one or a multiple of that, even where the two lattices match, so it usually meets the face at many different sites. The work of adhesion is the work to part them, or twice the metal's surface energy if that is less. The contact angle follows from it by the Young–Dupré equation.", "method": "r²SCAN+rVV10 with PAW at 450 eV, in the DFT code. The learned potential PET-MAD searched for the face's reconstruction and the film's placing, and DFT relaxed the lowest that it found, with the ceramic's lower half held and the film's outer layers rigid. There is no dipole correction. Each material's crystal and surface energy, and an insulator's band edges, were calculated once beforehand, and aren't among this design's timed runs.", "check_against_measurements": {"summary": "The work of adhesion was compared with published wetting, mostly read at second hand (Samsonov 1973, Passerone 2006 and 2007, and others). Nearly all is of liquid drops, whose works were divided by 0.78, the median ratio of the liquids' measured tensions to the calculated surface energies. On 18 pairs, changes were 1.21 J/m² off, against 1.36 for predicting none. All 18 were calculated to wet fully, though 13 were measured at over 90°, perhaps on oxidised faces. Each value is then twice the metal's surface energy, whatever the substrate. With one disputed pair, Cu on TiB₂, the method is no better than predicting no change. The height is unchecked. Those pairs are all on TiB₂, ZrB₂ and HfB₂, so the other borides are unchecked, as are films of Sb, Bi and compounds.", "properties": {"work of adhesion": {"bar": "missed, with an error in a change of 1.21 J/m² where at most 0.45 was allowed, and 55% of signs right where 80% were needed", "least_change_taken_as_resolved": "1.3 J/m²"}}}, "warnings": ["The film is perfectly ordered, and none of its elements is let gather at a face. Its contact angle is only formal."], "work_of_adhesion_J_per_m2": 4.5, "work_to_part_J_per_m2": 4.5, "work_to_part_before_sides_relax_J_per_m2": 5.28, "work_to_part_by_PET_MAD_J_per_m2": 4.04, "given_back_as_sides_relax_J_per_m2": {"film": 0.61, "ceramic": 0.17}, "contact_angle_degrees": 47, "metal_surface_energy_J_per_m2": 2.67, "ceramic_surface_energy_mean_of_both_faces_J_per_m2": 3.15, "first_layer_above_highest_ceramic_atom_angstrom": 1.59, "first_layer_to_nearest_ceramic_atom": {"Al–B": {"least_angstrom": 2.26, "mean_angstrom": 2.38, "film_atoms": 7, "film_atoms_near_the_least": 6, "near_means_within_angstrom": 0.35}, "Al–Ti": {"least_angstrom": 2.53, "mean_angstrom": 2.66, "film_atoms": 7, "film_atoms_near_the_least": 7, "near_means_within_angstrom": 0.35}, "Co–B": {"least_angstrom": 2.12, "mean_angstrom": 2.21, "film_atoms": 7, "film_atoms_near_the_least": 6, "near_means_within_angstrom": 0.35}, "Co–Ti": {"least_angstrom": 2.33, "mean_angstrom": 2.53, "film_atoms": 7, "film_atoms_near_the_least": 7, "near_means_within_angstrom": 0.35}}, "in_the_top_angstrom_of_a_cell_of_the_bare_face": "4 B and 4 Ti", "area_angstrom2": 78.4, "film_principal_strains": [0.0553, -0.0552], "angle_as_laid_between_film_shortest_in_plane_bond_and_face_shortest_repeat_degrees": 32.2, "k_mesh": [3, 3, 1], "crystals": ["TiB is indexed in Pnma, with a = 6.091 Å, b = 3.044 Å, c = 4.550 Å, as DFT relaxed it. It started from the Crystallography Open Database's entry 9008946, which PET-MAD relaxed first.", "CoAl is indexed in Pm-3m, with a = 2.818 Å, as DFT relaxed it. It started from the Materials Project's entry mp-284, which PET-MAD relaxed first."], "structure_relaxed_by_PET_MAD": {"cell_angstrom": [[-8.612, 0.0, 0.0], [0.0, -9.1, 0.0], [0.0, 0.0, 25.922]], "elements": ["B", "B", "B", "B", "Ti", "Ti", "Ti", "Ti", "Ti", "Ti", "Ti", "Ti", "B", "B", "B", "B", "B", "B", "B", "B", "Ti", "Ti", "Ti", "Ti", "Ti", "Ti", "Ti", "Ti", "B", "B", "B", "B", "B", "B", "B", "B", "Ti", "Ti", "Ti", "Ti", "Ti", "Ti", "Ti", "Ti", "B", "B", "B", "B", "B", "B", "B", "B", "Ti", "Ti", "Ti", "Ti", "Ti", "Ti", "Ti", "Ti", "B", "B", "B", "B", "Al", "Al", "Al", "Al", "Al", "Al", "Al", "Co", "Co", "Co", "Co", "Co", "Co", "Co", "Al", "Al", "Al", "Al", "Al", "Al", "Al", "Co", "Co", "Co", "Co", "Co", "Co", "Co", "Al", "Al", "Al", "Al", "Al", "Al", "Al", "Co", "Co", "Co", "Co", "Co", "Co", "Co", "Al", "Al", "Al", "Al", "Al", "Al", "Al", "Co", "Co", "Co", "Co", "Co", "Co", "Co"], "positions_angstrom": [[-2.519, -2.766, 5.5], [-2.519, -7.316, 5.5], [-6.825, -4.058, 5.5], [-6.825, -8.608, 5.5], [-4.529, -3.98, 5.612], [-4.529, -8.53, 5.612], [-0.222, -2.845, 5.612], [-0.222, -7.394, 5.612], [-1.956, -0.565, 6.034], [-1.956, -5.115, 6.034], [-6.262, -1.71, 6.034], [-6.262, -6.26, 6.034], [-3.867, -1.845, 6.2], [-3.867, -6.395, 6.2], [-8.173, -0.43, 6.2], [-8.173, -4.98, 6.2], [-4.717, -2.724, 7.527], [-4.717, -7.274, 7.527], [-0.411, -4.101, 7.527], [-0.411, -8.651, 7.527], [-6.681, -3.989, 7.739], [-6.681, -8.539, 7.739], [-2.375, -2.836, 7.739], [-2.375, -7.386, 7.739], [-4.078, -0.557, 8.168], [-4.078, -5.107, 8.168], [-8.384, -1.718, 8.168], [-8.384, -6.268, 8.168], [-1.742, -0.454, 8.35], [-1.742, -5.004, 8.35], [-6.048, -1.82, 8.35], [-6.048, -6.37, 8.35], [-6.857, -2.734, 9.7], [-6.855, -7.278, 9.714], [-2.552, -4.088, 9.692], [-2.549, -8.642, 9.694], [-0.214, -3.996, 9.882], [-0.208, -8.533, 9.87], [-4.533, -2.843, 9.885], [-4.521, -7.401, 9.871], [-6.224, -0.57, 10.379], [-6.217, -5.128, 10.377], [-1.92, -1.7, 10.337], [-1.928, -6.256, 10.314], [-3.875, -0.454, 10.504], [-3.88, -4.998, 10.512], [-8.181, -1.829, 10.506], [-8.179, -6.363, 10.524], [-4.689, -4.114, 11.904], [-4.691, -8.678, 11.83], [-0.403, -2.728, 11.849], [-0.422, -7.251, 11.803], [-2.364, -3.989, 12.018], [-2.34, -8.543, 12.068], [-6.664, -2.787, 12.032], [-6.704, -7.363, 12.143], [-8.425, -0.519, 12.318], [-8.4, -5.059, 12.4], [-4.091, -1.766, 12.352], [-4.031, -6.324, 12.321], [-1.721, -1.798, 12.66], [-1.751, -6.346, 12.596], [-6.003, -0.474, 12.782], [-6.012, -5.077, 12.753], [-13.967, -6.377, 14.567], [-10.197, -5.043, 14.458], [-15.222, -12.825, 14.535], [-12.794, -8.838, 14.224], [-9.019, -7.595, 14.155], [-11.457, -11.611, 14.517], [-16.325, -10.346, 14.638], [-15.218, -8.373, 14.478], [-11.439, -6.985, 14.417], [-16.257, -5.764, 14.522], [-13.961, -10.84, 14.481], [-10.274, -9.602, 14.37], [-12.912, -4.312, 14.076], [-9.068, -12.077, 13.961], [-15.766, -7.032, 16.473], [-12.081, -5.691, 16.399], [-8.404, -4.394, 16.425], [-14.521, -9.603, 16.475], [-10.842, -8.307, 16.395], [-13.298, -12.218, 16.41], [-9.632, -10.907, 16.412], [-13.279, -7.67, 16.444], [-9.589, -6.364, 16.412], [-14.536, -5.049, 16.49], [-12.088, -10.248, 16.431], [-8.416, -8.948, 16.451], [-10.838, -12.864, 16.449], [-15.759, -11.573, 16.534], [-13.916, -6.36, 18.429], [-10.225, -5.06, 18.429], [-15.146, -12.86, 18.429], [-12.685, -8.96, 18.429], [-8.994, -7.66, 18.429], [-11.455, -11.56, 18.429], [-16.376, -10.26, 18.429], [-15.146, -8.31, 18.429], [-11.455, -7.01, 18.429], [-16.376, -5.71, 18.429], [-13.916, -10.91, 18.429], [-10.225, -9.61, 18.429], [-12.685, -4.41, 18.429], [-8.994, -12.21, 18.429], [-15.761, -7.01, 20.422], [-12.07, -5.71, 20.422], [-8.379, -4.41, 20.422], [-14.531, -9.61, 20.422], [-10.84, -8.31, 20.422], [-13.3, -12.21, 20.422], [-9.609, -10.91, 20.422], [-13.3, -7.66, 20.422], [-9.609, -6.36, 20.422], [-14.531, -5.06, 20.422], [-12.07, -10.26, 20.422], [-8.379, -8.96, 20.422], [-10.84, -12.86, 20.422], [-15.761, -11.56, 20.422]]}, "structure_relaxed_by_DFT": {"cell_angstrom": [[-8.612, 0.0, 0.0], [0.0, -9.1, 0.0], [0.0, 0.0, 25.922]], "elements": ["B", "B", "B", "B", "Ti", "Ti", "Ti", "Ti", "Ti", "Ti", "Ti", "Ti", "B", "B", "B", "B", "B", "B", "B", "B", "Ti", "Ti", "Ti", "Ti", "Ti", "Ti", "Ti", "Ti", "B", "B", "B", "B", "B", "B", "B", "B", "Ti", "Ti", "Ti", "Ti", "Ti", "Ti", "Ti", "Ti", "B", "B", "B", "B", "B", "B", "B", "B", "Ti", "Ti", "Ti", "Ti", "Ti", "Ti", "Ti", "Ti", "B", "B", "B", "B", "Al", "Al", "Al", "Al", "Al", "Al", "Al", "Co", "Co", "Co", "Co", "Co", "Co", "Co", "Al", "Al", "Al", "Al", "Al", "Al", "Al", "Co", "Co", "Co", "Co", "Co", "Co", "Co", "Al", "Al", "Al", "Al", "Al", "Al", "Al", "Co", "Co", "Co", "Co", "Co", "Co", "Co", "Al", "Al", "Al", "Al", "Al", "Al", "Al", "Co", "Co", "Co", "Co", "Co", "Co", "Co"], "positions_angstrom": [[-2.519, -2.766, 5.5], [-2.519, -7.316, 5.5], [-6.825, -4.058, 5.5], [-6.825, -8.608, 5.5], [-4.529, -3.98, 5.612], [-4.529, -8.53, 5.612], [-0.222, -2.845, 5.612], [-0.222, -7.394, 5.612], [-1.956, -0.565, 6.034], [-1.956, -5.115, 6.034], [-6.262, -1.71, 6.034], [-6.262, -6.26, 6.034], [-3.867, -1.845, 6.2], [-3.867, -6.395, 6.2], [-8.173, -0.43, 6.2], [-8.173, -4.98, 6.2], [-4.717, -2.724, 7.527], [-4.717, -7.274, 7.527], [-0.411, -4.101, 7.527], [-0.411, -8.651, 7.527], [-6.681, -3.989, 7.739], [-6.681, -8.539, 7.739], [-2.375, -2.836, 7.739], [-2.375, -7.386, 7.739], [-4.078, -0.557, 8.168], [-4.078, -5.107, 8.168], [-8.384, -1.718, 8.168], [-8.384, -6.268, 8.168], [-1.742, -0.454, 8.35], [-1.742, -5.004, 8.35], [-6.048, -1.82, 8.35], [-6.048, -6.37, 8.35], [-6.874, -2.732, 9.692], [-6.869, -7.278, 9.706], [-2.571, -4.095, 9.686], [-2.568, -8.651, 9.681], [-0.251, -3.987, 9.888], [-0.241, -8.533, 9.876], [-4.568, -2.854, 9.892], [-4.55, -7.409, 9.871], [-6.246, -0.571, 10.395], [-6.247, -5.113, 10.368], [-1.936, -1.712, 10.34], [-1.948, -6.256, 10.331], [-3.886, -0.452, 10.494], [-3.902, -5.0, 10.505], [-8.204, -1.839, 10.494], [-8.197, -6.373, 10.517], [-4.715, -4.122, 11.889], [-4.702, -8.674, 11.818], [-0.43, -2.731, 11.835], [-0.445, -7.26, 11.79], [-2.374, -3.992, 12.0], [-2.355, -8.539, 12.038], [-6.676, -2.797, 12.019], [-6.715, -7.366, 12.117], [-8.442, -0.52, 12.303], [-8.42, -5.058, 12.391], [-4.106, -1.762, 12.352], [-4.031, -6.328, 12.322], [-1.744, -1.795, 12.648], [-1.764, -6.353, 12.593], [-6.026, -0.464, 12.766], [-6.022, -5.092, 12.718], [-13.966, -6.358, 14.555], [-10.205, -5.034, 14.443], [-15.221, -12.812, 14.528], [-12.804, -8.825, 14.187], [-9.016, -7.598, 14.134], [-11.442, -11.616, 14.49], [-16.331, -10.321, 14.623], [-15.222, -8.35, 14.434], [-11.448, -6.976, 14.371], [-16.258, -5.75, 14.476], [-13.977, -10.83, 14.44], [-10.288, -9.6, 14.33], [-12.923, -4.29, 14.032], [-9.032, -12.091, 13.954], [-15.767, -7.015, 16.439], [-12.075, -5.682, 16.373], [-8.397, -4.385, 16.393], [-14.521, -9.589, 16.442], [-10.84, -8.293, 16.359], [-13.296, -12.2, 16.382], [-9.635, -10.893, 16.386], [-13.276, -7.658, 16.408], [-9.589, -6.348, 16.382], [-14.524, -5.034, 16.455], [-12.084, -10.237, 16.392], [-8.422, -8.932, 16.42], [-10.831, -12.855, 16.42], [-15.762, -11.558, 16.499], [-13.913, -6.346, 18.4], [-10.222, -5.046, 18.4], [-15.143, -12.845, 18.4], [-12.683, -8.945, 18.4], [-8.992, -7.646, 18.4], [-11.452, -11.545, 18.4], [-16.374, -10.245, 18.4], [-15.143, -8.296, 18.4], [-11.452, -6.996, 18.4], [-16.374, -5.696, 18.4], [-13.913, -10.895, 18.4], [-10.222, -9.595, 18.4], [-12.683, -4.396, 18.4], [-8.992, -12.195, 18.4], [-15.759, -6.996, 20.392], [-12.068, -5.696, 20.392], [-8.377, -4.396, 20.392], [-14.528, -9.595, 20.392], [-10.837, -8.296, 20.392], [-13.298, -12.195, 20.392], [-9.607, -10.895, 20.392], [-13.298, -7.646, 20.392], [-9.607, -6.346, 20.392], [-14.528, -5.046, 20.392], [-12.068, -10.245, 20.392], [-8.377, -8.945, 20.392], [-10.837, -12.845, 20.392], [-15.759, -11.545, 20.392]]}, "notes_on_the_results": {"warnings": ["The ceramic's top, from which the height is taken, is at its highest B, and 0.21 Å above the bare face's. Of the atoms in its outer 1 Å, 2 of 8 B have risen by 0.16 to 0.21 Å, 1 of 8 Ti has risen by 0.11 Å and 2 of 8 Ti have sunk by 0.12 to 0.14 Å. The rest have kept their heights within 0.1 Å."]}, "run_times": ["search of a film's placings with PET-MAD (120 atoms): 63 s on 16 vCPUs (AMD EPYC).", "r²SCAN+rVV10 relaxation of a slab, 5 runs (56 to 120 atoms): 52 to 410 s each on 16 vCPUs (Intel Xeon)."]}